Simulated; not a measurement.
{"material": "amorphous Si₆₉Sr₃₁ oxynitride with 60% N", "family": "silicate glasses and oxynitrides", "design": {"base": "Si", "second": "Sr", "second_percent": 31, "third": null, "third_percent": 0, "fourth": null, "fourth_percent": 0, "nitrogen": 60}, "nominal_atomic_percent": {"N": 33.91, "O": 22.61, "Si": 30.0, "Sr": 13.48}, "method": "One cell of this glass, which learned potentials quenched from the melt and DFT then relaxed. One cell's values scatter about the glass's. Springs kept the hot anions from pairing. So fast a quench leaves more disorder than a real glass has, and the composition may really crystallise or unmix. VASP then calculated the cells in r²SCAN+rVV10 at one k-point, without spin. A cell counts as relaxed if no force is over 0.15 eV/Å. A learned potential proposes how the ions follow a strain or a field, and directions in which it slides are pinned. That can leave one cell's modulus a fifth too high. The moduli are Voigt's averages, an upper bound. Neighbours are counted within 1.32 times the cation's usual distance to its three nearest anions, and their means are over the cations. The mean bond length averages each kind of bond's median. The formation energy is from the elements' crystals and molecules, whose runs had their own cutoff and k-meshes, with no correction. The electrons' responses are plain r²SCAN's. The spectrum is of independent electrons on a finer mesh, with the empty bands raised by HSE06's shift. Tauc's line is fitted where α is 30,000 to 200,000 per cm, and no gap is given where it ends well below the cells' lowest transitions. The index is at 633 nm, from ε∞ in a finite field, with that spectrum's dispersion.", "check_against_measurements": {"summary": "Against measurements on dense films and bulk glasses of oxides and oxynitrides, this method's mean error, and its root-mean-square error in a change, were: density 1% low and 5% (45 cases); Young's modulus 18% low and 21% (29 cases); index 1% high and 3% (34 cases); dielectric constant κ 3% low and 37% (76 cases); Tauc gap 13% low and 23% (31 cases, and 1 with no value). Over amorphous materials of all sorts, they were 1% high and 2% for 50 bond lengths, and 1% high and 13% for 53 coordination numbers. No formation energy or thermal conductivity was compared.", "properties": {"density": {"bar": "met", "least_change_taken_as_resolved": "12%"}, "Young's modulus": {"bar": "missed, with an error in a change of 21% (23% among films), against a bar of 11% and 64% for predicting no change", "least_change_taken_as_resolved": "26%"}, "refractive index": {"bar": "missed, with an error in a change of 4.1% among films, against a bar of 3.5% and 19% for predicting no change", "least_change_taken_as_resolved": "7%"}, "dielectric constant κ": {"bar": "missed, with an error in a change of 37% (45% among films), against a bar of 15% and 90% for predicting no change", "least_change_taken_as_resolved": "45%"}, "Tauc gap": {"bar": "missed, with an error in a change of 23%, against a bar of 9% and 39% for predicting no change", "least_change_taken_as_resolved": "26%"}, "mean bond length": {"bar": "missed, with an error in a change of 2.7% among films, against a bar of 2% and 22% for predicting no change", "least_change_taken_as_resolved": "4%"}, "mean coordination number": {"bar": "missed, with an error in a change of 13% (15% among films), against a bar of 10% and 69% for predicting no change", "least_change_taken_as_resolved": "17%"}}}, "atoms_in_the_cell": {"N": 34, "O": 22, "Si": 30, "Sr": 13}, "density_g_per_cm3": 3.376, "youngs_modulus_gpa": 105.351, "mean_coordination": 4.93, "mean_bond_length_angstrom": 2.139, "formation_energy_ev_per_atom": -1.925, "static_dielectric_constant": 9.673, "refractive_index": 1.853, "tauc_gap_ev": 4.433, "bulk_modulus_gpa": 67.123, "shear_modulus_gpa": 42.535, "electronic_dielectric_constant": 3.336, "hse06_gap_between_levels_at_gamma_ev": 3.653, "failures": [], "structure_from_the_learned_potential": {"cubic_cell_side_angstrom": 11.156, "positions_angstrom": {"N": [[9.355, 6.969, 0.087], [7.869, 3.324, 1.566], [1.033, 11.15, 1.151], [7.456, 8.613, 0.852], [4.171, 9.723, 4.62], [4.738, 6.013, 8.865], [0.288, 7.303, 7.399], [7.345, 4.258, 5.726], [7.077, 10.551, 10.477], [1.923, 5.749, 5.678], [3.733, 10.922, 2.053], [4.878, 2.231, 6.68], [4.571, 5.157, 5.668], [6.442, 8.203, 9.191], [3.374, 10.697, 10.772], [8.053, 0.263, 1.735], [0.378, 8.054, 10.051], [5.078, 3.96, 0.857], [7.034, 5.987, 1.941], [7.402, 6.276, 7.925], [1.026, 10.26, 5.018], [0.245, 0.791, 9.665], [10.201, 1.76, 0.796], [2.642, 8.508, 6.579], [9.77, 8.933, 5.794], [10.916, 1.337, 6.822], [2.931, 2.214, 0.627], [9.823, 9.955, 11.149], [9.23, 8.499, 8.624], [2.6, 0.275, 6.551], [5.811, 3.983, 3.43], [4.959, 8.576, 0.41], [0.732, 7.576, 4.52], [2.433, 3.073, 5.554]], "O": [[6.497, 1.151, 8.43], [2.285, 6.661, 9.136], [6.554, 3.746, 8.291], [4.617, 2.55, 9.602], [2.759, 4.417, 7.777], [8.901, 0.398, 8.458], [6.939, 6.032, 10.611], [2.98, 4.486, 10.359], [1.996, 5.603, 2.797], [0.071, 10.159, 7.641], [7.731, 7.303, 4.582], [8.54, 1.121, 4.215], [9.04, 3.986, 7.723], [5.963, 0.358, 3.338], [7.3, 8.788, 6.677], [7.608, 9.807, 4.169], [10.31, 9.532, 3.207], [7.905, 1.829, 10.546], [0.077, 5.202, 9.312], [3.762, 1.266, 4.317], [2.69, 8.409, 1.45], [10.953, 4.898, 4.26]], "Si": [[7.778, 6.876, 0.704], [10.917, 0.309, 0.084], [6.446, 4.284, 1.865], [1.506, 7.341, 6.124], [3.074, 4.535, 6.119], [10.395, 8.651, 7.375], [5.827, 4.283, 5.034], [7.615, 0.638, 9.469], [1.091, 5.864, 4.109], [8.554, 1.932, 0.991], [3.267, 5.376, 8.966], [8.166, 8.677, 5.247], [7.603, 4.643, 7.33], [9.904, 8.311, 10.302], [2.61, 0.526, 0.791], [7.59, 0.134, 3.415], [11.009, 9.038, 4.546], [3.673, 9.552, 0.86], [10.543, 0.531, 8.296], [4.367, 11.068, 3.626], [0.637, 6.711, 9.067], [3.997, 3.277, 10.965], [8.252, 10.116, 0.619], [7.713, 8.004, 8.07], [3.447, 1.752, 5.914], [6.227, 6.466, 9.227], [0.886, 0.168, 6.351], [5.483, 2.478, 8.204], [2.786, 9.871, 5.581], [6.291, 9.013, 10.687]], "Sr": [[0.424, 8.401, 1.529], [2.172, 9.614, 9.019], [0.883, 3.086, 10.551], [8.896, 4.562, 10.151], [5.589, 1.056, 0.794], [8.042, 1.796, 6.387], [8.632, 5.147, 3.735], [0.141, 4.005, 6.674], [3.359, 3.438, 3.05], [10.867, 0.797, 3.166], [3.73, 6.37, 0.808], [6.014, 8.117, 2.97], [4.948, 7.468, 6.532]]}}, "structure_relaxed_by_dft": {"cubic_cell_side_angstrom": 11.139, "positions_angstrom": {"N": [[9.338, 6.962, 0.106], [7.848, 3.342, 1.526], [1.032, 11.131, 1.179], [7.422, 8.613, 0.843], [4.186, 9.71, 4.598], [4.715, 6.004, 8.845], [0.291, 7.291, 7.39], [7.339, 4.241, 5.716], [7.056, 10.543, 10.459], [1.916, 5.722, 5.658], [3.771, 10.914, 2.029], [4.87, 2.226, 6.663], [4.558, 5.114, 5.669], [6.409, 8.208, 9.152], [3.325, 10.653, 10.753], [8.024, 0.283, 1.729], [0.382, 8.04, 10.051], [5.069, 3.955, 0.844], [6.99, 5.992, 1.931], [7.367, 6.283, 7.883], [1.029, 10.228, 5.024], [0.238, 0.81, 9.674], [10.197, 1.757, 0.836], [2.673, 8.461, 6.539], [9.751, 8.912, 5.788], [10.914, 1.32, 6.815], [2.926, 2.204, 0.625], [9.806, 9.945, 0.007], [9.212, 8.486, 8.624], [2.628, 0.253, 6.538], [5.801, 3.974, 3.415], [4.928, 8.54, 0.361], [0.73, 7.559, 4.511], [2.407, 3.042, 5.542]], "O": [[6.508, 1.157, 8.401], [2.273, 6.652, 9.117], [6.541, 3.749, 8.28], [4.622, 2.528, 9.594], [2.733, 4.4, 7.765], [8.898, 0.374, 8.438], [6.925, 6.045, 10.581], [2.966, 4.478, 10.345], [1.972, 5.578, 2.78], [0.086, 10.12, 7.665], [7.651, 7.312, 4.596], [8.544, 1.141, 4.212], [9.023, 3.988, 7.729], [5.967, 0.386, 3.342], [7.284, 8.825, 6.67], [7.61, 9.808, 4.145], [10.285, 9.524, 3.205], [7.935, 1.818, 10.521], [0.074, 5.186, 9.299], [3.755, 1.271, 4.299], [2.729, 8.387, 1.538], [10.91, 4.892, 4.256]], "Si": [[7.753, 6.879, 0.702], [10.9, 0.309, 0.104], [6.43, 4.291, 1.851], [1.508, 7.315, 6.114], [3.054, 4.501, 6.105], [10.375, 8.637, 7.377], [5.821, 4.262, 5.021], [7.614, 0.631, 9.447], [1.074, 5.849, 4.107], [8.55, 1.936, 0.998], [3.249, 5.362, 8.95], [8.142, 8.687, 5.24], [7.588, 4.646, 7.317], [9.89, 8.303, 10.304], [2.601, 0.517, 0.796], [7.59, 0.155, 3.405], [10.991, 9.022, 4.542], [3.671, 9.528, 0.862], [10.548, 0.516, 8.294], [4.372, 11.061, 3.611], [0.624, 6.703, 9.054], [3.984, 3.269, 10.943], [8.23, 10.113, 0.621], [7.695, 8.009, 8.052], [3.442, 1.736, 5.904], [6.202, 6.469, 9.199], [0.918, 0.172, 6.345], [5.48, 2.474, 8.184], [2.798, 9.839, 5.557], [6.269, 9.005, 10.656]], "Sr": [[0.46, 8.384, 1.547], [2.261, 9.484, 8.963], [0.86, 3.093, 10.577], [8.863, 4.532, 10.154], [5.591, 1.093, 0.789], [8.068, 1.805, 6.388], [8.599, 5.171, 3.734], [0.129, 4.025, 6.698], [3.356, 3.444, 3.027], [10.867, 0.806, 3.198], [3.734, 6.353, 0.807], [5.967, 8.14, 2.948], [4.971, 7.446, 6.465]]}}, "run_times": ["melt and quench on the learned potential PET-MAD-S 1.6 (with VASP's single points, to correct its pressure), 6 runs (99 to 101 atoms): 5,174 to 9,501 s each on 4 vCPUs (AMD EPYC).", "r²SCAN+rVV10 relaxation in VASP, 6 runs (99 to 101 atoms): 253 to 1,613 s each on 16 vCPUs (AMD EPYC, Intel Xeon).", "r²SCAN response to a field in VASP, 4 runs (99 to 101 atoms): 626 to 1,836 s each on 16 vCPUs (AMD EPYC, Intel Xeon).", "r²SCAN+rVV10 force constants in VASP, 4 runs (99 to 101 atoms): 489 to 647 s each on 16 vCPUs (AMD EPYC).", "r²SCAN+rVV10 elastic constants in VASP, 6 runs (99 to 101 atoms): 736 to 1,377 s each on 16 vCPUs (AMD EPYC, Intel Xeon).", "HSE06 levels in VASP, 4 runs (99 to 101 atoms): 121 to 207 s each on 16 vCPUs (AMD EPYC, Intel Xeon).", "r²SCAN optical spectrum in VASP, 4 runs (99 to 101 atoms): 504 to 811 s each on 16 vCPUs (AMD EPYC)."]}